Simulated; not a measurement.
{"formula": "SrZn2WN4", "space_group": "I-42m", "property": "lattice thermal conductivity", "of": {"temperature_K": 600}, "method": {"name": "the phonons' Boltzmann equation with three-phonon, four-phonon and isotope scattering, and wave-like tunnelling between branches, on forces from r²SCAN", "program": "The DFT code, phono3py 4.13 and FourPhonon 1.3, with our own scripts for the force constants", "known_error": "In our test of r²SCAN near 300 K on 7 crystals with such strongly damped phonons, it was typically a factor of 1.4 from the measured value, and mostly too low."}, "notes": ["The crystal is taken as perfectly ordered, and any mixing of its elements on one kind of site, as in a solid solution, would usually lower the conductivity, and greatly if their masses differ widely.", "The conductivity is a mean over directions, for the perfect lattice as it is at 0 K, whether or not that survives to this temperature.", "The force constants were fitted to the forces in 140 randomly displaced supercells, with Born charges found by perturbation theory with r²SCAN.", "The strongest bonds set the cubic forces' share, which says little of a loosely held atom.", "The carriers' medians are weighted by the heat that each mode carries, and that of the free path needn't be the product of the other two. These medians follow whichever modes still carry the heat, so more scattering can raise them.", "Branches are counted from the lowest at each wavevector.", "The phonons' mesh has 1,134 wavevectors, and a listed mode's share of the heat is that of all its equivalent wavevectors together. The modes nearest Γ also stand for the longer waves that the mesh misses, so their shares, and those of the lowest frequencies, depend on the mesh. The four-phonon rates are sampled at random, so the lifetime and share of a mode that is scattered mostly that way can be far off.", "Tunnelling between branches is in the conductivity, and is left out of the shares of the heat and of the medians.", "Wavevectors q are in the reciprocal axes of the conventional cell.", "The values leave out spin–orbit coupling.", "The remaining notes are on the crystal's structure and ground state.", "The gap in r²SCAN is typically 20 to 30% too narrow, by our tests."], "caution": "Some of these results are doubtful; see the notes after them.", "values": {"conductivity_W_per_m_K": 3.5, "conductivity_by_axis_W_per_m_K": {"a": 3.9, "b": 3.9, "c": 2.6}, "isotopically_pure_conductivity_W_per_m_K": 3.5, "conductivity_in_100_nm_grains_W_per_m_K": 2.8, "conductivity_by_axis_within_one_100_nm_grain_W_per_m_K": {"a": 3.1, "b": 3.1, "c": 2.1}, "frequency_below_which_heat_is_carried_in_100_nm_grains_cm-1": {"50%": 70, "90%": 162}, "percent_of_heat_by_the_lowest_three_branches_in_100_nm_grains": 72, "lattice_thermal_diffusivity_mm2_per_s": 1.2, "isochoric_heat_capacity_MJ_per_m3_K": 2.83, "heat_carriers": {"median_free_path_nm": 17, "median_speed_km_per_s": 2.7, "median_lifetime_ps": 5.7, "percent_of_heat_capacity_that_carries_half_the_heat": 0.92}, "frequency_below_which_heat_is_carried_cm-1": {"50%": 59, "90%": 151}, "percent_of_heat_by_frequency_cm-1": {"0 to 20": 6, "20 to 40": 19, "40 to 60": 25, "60 to 80": 14, "80 to 100": 11, "100 to 120": 5, "120 to 140": 7, "140 to 160": 5, "160 to 180": 3, "180 to 200": 1, "over 200": 4}, "percent_of_heat_by_branch": {"1": 20, "2": 32, "3": 26, "4": 3, "5": 4, "6": 3, "7 to 24": 12}, "modes_that_carry_the_most_heat": [{"branch": 3, "at": "q = (1/9, 0, 1/7)", "equivalent_wavevectors": 8, "frequency_cm-1": 50, "speed_km_per_s": 5.4, "lifetime_ps": 11, "percent_of_heat": 4.5}, {"branch": 3, "at": "q = (1/9, 0, 0)", "equivalent_wavevectors": 4, "frequency_cm-1": 40, "speed_km_per_s": 5.7, "lifetime_ps": 16, "percent_of_heat": 4.5}, {"branch": 2, "at": "q = (1/9, 0, 0)", "equivalent_wavevectors": 4, "frequency_cm-1": 21, "speed_km_per_s": 3.0, "lifetime_ps": 54, "percent_of_heat": 4.1}, {"branch": 2, "at": "q = (1/9, 0, 1/7)", "equivalent_wavevectors": 8, "frequency_cm-1": 28, "speed_km_per_s": 3.0, "lifetime_ps": 22, "percent_of_heat": 2.8}, {"branch": 3, "at": "q = (1/9, 1/9, 1/7)", "equivalent_wavevectors": 8, "frequency_cm-1": 65, "speed_km_per_s": 5.2, "lifetime_ps": 6.8, "percent_of_heat": 2.4}, {"branch": 2, "at": "q = (1/9, 1/9, 0)", "equivalent_wavevectors": 4, "frequency_cm-1": 33, "speed_km_per_s": 3.2, "lifetime_ps": 27, "percent_of_heat": 2.0}, {"branch": 1, "at": "q = (1/9, 1/9, 1/7)", "equivalent_wavevectors": 8, "frequency_cm-1": 25, "speed_km_per_s": 3.0, "lifetime_ps": 17, "percent_of_heat": 1.9}, {"branch": 1, "at": "q = (1/9, 0, 1/7)", "equivalent_wavevectors": 8, "frequency_cm-1": 20, "speed_km_per_s": 2.5, "lifetime_ps": 21, "percent_of_heat": 1.8}], "heat_capacity_weighted_anharmonic_linewidth_percent_of_frequency": 6.0, "cubic_forces_at_classical_thermal_displacements_percent_of_harmonic": 22, "four_phonon_percent_of_heat_carrying_phonons_scattering": 16, "tunnelling_percent_of_conductivity": 14}, "structure": {"cell": {"a": 5.345, "c": 7.589}, "sites": [["Sr", "2a", 0, 0, 0], ["Zn", "4d", 0, 0.5, 0.25], ["W", "2b", 0, 0, 0.5], ["N", "8i", 0.1998, 0.1998, 0.3548]], "relaxed_in": "r²SCAN", "starting_structure": "a calculated one from the Alexandria database"}, "ground_state": {"method": "r²SCAN", "program": "dft", "energy_above_hull_meV_per_atom": 65, "magnetic_order": "none"}, "notes_on_the_results": {"notes": ["The conductivity would be 18% higher without four-phonon scattering, and 1% lower in the relaxation-time approximation.", "Our own correction for the longest sound waves, which phono3py's mesh samples poorly, gives 11% of the conductivity.", "The grains' walls are taken to scatter every phonon. The conductivity in grains includes 0.47 W/(m K) of tunnelling, which was calculated again with the walls' scattering added to the modes' widths. The values by axis within one grain include tunnelling.", "Tunnelling isn't calculated again for the mean values without four-phonon scattering and with one isotope of each element, but is held at 0.47 W/(m K).", "By the fitted force constants, the lowest optical mode at Γ is 130 cm⁻¹, moving the atoms mostly along c, with 73% of its kinetic energy on Sr and 23% on W; and the lowest mode of the waves that double the cell, at q = (1/2, 0, 1/2), is 70 cm⁻¹, with 71% of its kinetic energy on Sr and 18% on Zn. A mode can be low because its atoms are heavy, so these shares needn't show which atom is held most loosely.", "At 600 K its phonons are strongly damped. Heat then also shifts their frequencies, which is left out, and can change the value by a third or more.", "A separate calculation of its harmonic spectrum, by frozen waves, found no imaginary mode at its own wavevectors."]}, "run_times": {"this_property": ["Drawing of randomly displaced supercells: 2 s on 4 vCPUs (AMD EPYC).", "r²SCAN single point, 142 runs: from 8 s (24 atoms, 9 k-points) to 23 s (40 atoms, 9 k-points) on 4 vCPUs (AMD EPYC), summing to 36 min.", "r²SCAN single point, 2 runs (40 atoms, 16 k-points): 11 s each on 16 vCPUs (AMD EPYC).", "r²SCAN DFPT permittivity and Born charges with their ground state (8 atoms, 5×5×5 k-mesh, further k-points of its own for the field's response): 24 s on 4 vCPUs (AMD EPYC).", "phono3py and FourPhonon, phonon Boltzmann transport with three-phonon scattering and randomly sampled four-phonon processes, after a fit of force constants to given forces (8 atoms, 1,134 three-phonon q-points): 2.6 min on 16 vCPUs (AMD EPYC).", "Together these used 3.2 vCPU-hours."]}}